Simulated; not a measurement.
{"formula": "Ce2AsON", "space_group": "P3m1", "property": "electric field gradients and quadrupole couplings", "method": {"name": "r²SCAN", "program": "dft", "known_error": "In our tests on 74 crystals, 83 quadrupole couplings of various elements lay typically 10% from the measured ones, and within 25% four times in five, though small ones can be far off."}, "notes": ["The gradients are for atoms at rest. Vzz is the tensor's principal value of largest size. A coupling is the size of eQVzz/h, for the isotope's tabulated quadrupole moment Q (Stone, IAEA, INDC(NDS)-0833, 2021). A site's number counts its element's sites in the structure's order.", "Spin–orbit coupling is left out, which can move the gradients at and beside Ce. In our tests it moved some heavy elements' by next to nothing, and Bi's in Bi₂Se₃ by over half."], "structure": {"cell": {"a": 3.939, "c": 6.884}, "sites": [["Ce", "1a", 0, 0, 0], ["Ce", "1b", "1/3", "2/3", 0.4242], ["As", "1c", "2/3", "1/3", 0.7096], ["O", "1a", 0, 0, 0.3422], ["N", "1b", "1/3", "2/3", 0.0954]], "relaxed_in": "r²SCAN", "starting_structure": "a calculated one, made by putting other elements into a structure from the Materials Project or the Crystallography Open Database and relaxing it with the learned potential PET-OMat"}, "values": {"sites": {"Ce1": {"Vzz_1e21_V_per_m2": null}, "Ce2": {"Vzz_1e21_V_per_m2": null}, "As": {"Vzz_1e21_V_per_m2": -1.45, "asymmetry": 0.0, "Vzz_axis": "along c", "isotope": "75As", "quadrupole_coupling_size_MHz": 10.9, "highest_NQR_line_MHz": 5.45}, "O": {"Vzz_1e21_V_per_m2": -0.9, "asymmetry": 0.0, "isotope": "17O", "quadrupole_coupling_size_MHz": 0.557, "highest_NQR_line_MHz": 0.167}, "N": {"Vzz_1e21_V_per_m2": -0.7, "asymmetry": 0.0, "isotope": "14N", "quadrupole_coupling_size_MHz": 0.348, "highest_NQR_line_MHz": 0.261}}}, "ground_state": {"method": "r²SCAN", "program": "dft", "energy_above_hull_meV_per_atom": 0, "magnetic_order": "none"}, "notes_on_the_results": {"notes": ["In 10²¹ V/m², Vzz comes out as +2.39 (asymmetry 0.00) at Ce1 and −2.47 (asymmetry 0.00) at Ce2. That isn't given as a value, since the f shell may be partly filled, and this calculation can't be relied on for which of its orbitals are filled.", "By Löwdin's projections, As's p orbital along the axis of Vzz holds 1.25 electrons, and the two across it 1.24 each on average. These counts move charge from anions to cations, so they compare only between sites with like neighbours, and to about 0.03 electron. In our tests an imbalance of under 0.2 electron followed the gradient poorly.", "The remaining notes are on the crystal's structure and ground state.", "At its size, the gap in r²SCAN is typically 20 to 40% too narrow, by our tests, and can be under half the real one."]}, "run_times": {"this_property": ["r²SCAN single point with electric field gradients (5 atoms, 450 k-points): 24 s on 4 vCPUs (AMD EPYC).", "r²SCAN single point (5 atoms, 450 k-points): 28 s on 4 vCPUs (Intel Xeon).", "Together these used 3.5 vCPU-minutes."]}}